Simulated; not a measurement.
{"title": "CF₃I breaking its C–I bond, on bare amorphous HfO₂", "sort": "an etchant's dissociation", "process": "chemical etching, by neutral molecules or atoms in a vacuum, with no ions, light or solvent", "equation": "the surface + CF₃I(g) → CF₃ (on 1 Hf and 1 O) + I (on 1 Hf)", "notation": "A star marks an atom that is bound to the rest of the solid, a dot a dangling bond, and (g) one molecule or atom in the gas.", "surface": "bare amorphous HfO₂.", "molecules": ["CF₃I, trifluoroiodomethane"], "series": [{"series": "A molecule breaks one of its bonds on a bare surface (the surface: bare amorphous HfO₂)", "what_changes": "the etchant", "here": "CF₃I"}, {"series": "A molecule breaks one of its bonds on a bare surface (the etchant: CF₃I)", "what_changes": "the surface and its site", "here": "bare amorphous HfO₂"}], "method": {"slab": "The slab was cut from a glass that the learned potential PET-MAD-S 1.6 quenched from the melt, and that r²SCAN+rVV10 relaxed to zero stress. Its lower part is held, and carries three split water molecules. That potential placed the water, and annealed the slab, and r²SCAN+rVV10 then chose among several forms. For this record DFT relaxed all but the 49 held atoms of the slab's 93 (Hf₂₈H₆O₅₉), in a periodic cell of 11.05 by 10.82 Å at 92° (1.19 nm²) that is 27.5 Å high.", "dft": "Plane-wave PAW DFT, with a cutoff of 570 eV (around which the plane waves fade out), the Γ point alone, Gaussian smearing of 0.01 eV and a dipole correction. Each gas is one molecule in a box, at the same cutoff. Structures were converged on r²SCAN+rVV10's own forces, to 0.03 eV/Å unless a doubt says otherwise, by our optimiser, in which a learned potential only chooses the next point. Each energy is then a single point with a search for lower electronic states, magnetic ones included. The values in HSE06-D3(BJ), rev-vdW-DF2, RPBE and ωB97M-V are such single points on r²SCAN+rVV10's structures, and not those methods' own minima or saddles. RPBE has no dispersion term, so can put a state that dispersion binds, as it does a large adsorbed molecule, far too high.", "search": "Paths were searched with the potential PET-MAD (PET-MAD-S 1.6, learned from r²SCAN without spin), with D3(BJ) added. From 16 choices of reacting atoms it relaxed 112 poses with the bonds half made, tried to climb from 17 of them to saddles, and drove the bonds from 10 other starts, and found 14 paths, repeats included. 4 of the lowest paths were then tried in DFT. The record gives one that runs downhill from the gas if there is one, and otherwise the lowest, preferring those without side reactions. Each saddle has a negative curvature in DFT, and was followed down on both sides. A lower path, or another reaction altogether, may exist. Any barrier between the gas and the path's start wasn't searched for in DFT. Beside those counts, a second search from 40 new starts, with another learned potential, offered DFT no further path. The lowest product was sought from poses of the whole gas, and then by 647 relaxations in another learned potential, with the fragments set down at random sites or as in like cases' products. DFT relaxed 7 of the forms that those searches gave. The times that are listed leave out those searches' runs on the potentials.", "zero_point_terms": "They are harmonic, from the vibrations of 13 atoms at and around the reacting bonds, with all the others held.", "warnings": "The optimiser's points go through the program's interface for dynamics, which can warn of a trajectory's energy whenever the search jumps to an unrelated structure. A real change of electronic state at a given structure shows against its single point, and is then listed as a doubt."}, "known_errors": ["This sort of step hasn't been checked against measurements. Where 17 saddles from the same search were set against experiments, mostly for small molecules on silicon and metals, r²SCAN+rVV10's energy from the gas was off by 0.38 eV on average (70% of their mean size), and too low in 16.", "In a random 44 steps with a whole barrier, a harder search from another seed moved that by a mean 0.04 eV (3%), and lowered no highest saddle by over 0.05 eV, but in two it found only a barrier 0.3 or 0.5 eV (5 or 48%) higher. Of eight with a partial or stray path, it lowered one by 1.05 eV (75% of those barriers' mean). Of 11 with no barrier, it gave a saddle in one. ", "Energies are electronic ones, extrapolated to no smearing, with no zero-point, thermal or entropy terms and no spin–orbit coupling. They hold for this slab and coverage, and the slab's size wasn't varied for this case.", "The usual search tries only some starts, at nearby pairs of sites, so for a dissociation it can miss a much easier route, such as an attack from another side or by a farther atom."], "doubts": ["This is one patch of 1.2 nm² of one glass, whose sites differ from each other and from other patches'."], "reacting_bonds": {"mechanism_searched": "One C–I bond parts. The halves were drawn towards open atoms of the surface, but are free to end anywhere, or to part further.", "site_and_mechanism": "with I drawn to Hf and C to O", "bonds_to_break": ["I98–C94"], "pairs_that_the_search_drew_together": ["Hf84–I98", "O83–C94"]}, "outcome": "One saddle was found on the path. The lowest product found with no other bond of the gas parted is CF₃ (on 1 O) + I (on 2 Hf). At another site the product's fragments didn't hold, but parted further as DFT relaxed them, for a reaction energy of -3.61 eV in r²SCAN+rVV10.", "values": [{"quantity": "barrier", "definition": "The energy of the saddle less that of the adsorbed complex. The path itself starts 0.13 eV above the latter, and no barrier between those two was calculated.", "eV": {"r²SCAN+rVV10": 1.74, "HSE06-D3(BJ)": 2.0, "rev-vdW-DF2": 1.7, "RPBE": 1.9, "ωB97M-V": 2.1}, "agreement": "The slab's 4 methods with dispersion span 0.40 eV, or 23% of r²SCAN+rVV10's value.", "zero_point_term_to_add_eV": {"r²SCAN+rVV10": -0.01}}, {"quantity": "saddle's energy from the gas", "definition": "The energy of the saddle less that of the reactants apart. It's negative where the saddle lies below the gas's level.", "eV": {"r²SCAN+rVV10": 0.8, "HSE06-D3(BJ)": 1.01, "rev-vdW-DF2": 0.93, "RPBE": 1.88, "ωB97M-V": 1.18}, "agreement": "The slab's 4 methods with dispersion agree on the sign, and span 0.38 eV, or 47% of r²SCAN+rVV10's value. RPBE, without dispersion, has the same sign as r²SCAN+rVV10.", "zero_point_term_to_add_eV": {"r²SCAN+rVV10": 0.0}}, {"quantity": "reverse barrier", "definition": "The energy of the saddle less that of the path's end.", "eV": {"r²SCAN+rVV10": 3.03, "HSE06-D3(BJ)": 3.36, "rev-vdW-DF2": 2.65, "RPBE": 2.47, "ωB97M-V": 3.47}, "agreement": "The slab's 4 methods with dispersion span 0.82 eV, or 27% of r²SCAN+rVV10's value.", "zero_point_term_to_add_eV": {"r²SCAN+rVV10": -0.06}}, {"quantity": "adsorption energy", "definition": "The energy of the adsorbed complex less that of the reactants apart. It's negative where the gas binds, before it reacts. Only places near the reacting sites were searched.", "eV": {"r²SCAN+rVV10": -0.94, "HSE06-D3(BJ)": -0.98, "rev-vdW-DF2": -0.77, "RPBE": -0.02, "ωB97M-V": -0.92}, "agreement": "The slab's 4 methods with dispersion agree on the sign, and span 0.21 eV, or 22% of r²SCAN+rVV10's value.", "zero_point_term_to_add_eV": {"r²SCAN+rVV10": 0.01}}, {"quantity": "reaction energy", "definition": "The energy of the path's end less that of the reactants apart. It's negative where the step releases energy. The product is the minimum in which this path ends, and may not be the lowest.", "eV": {"r²SCAN+rVV10": -2.23, "HSE06-D3(BJ)": -2.34, "rev-vdW-DF2": -1.72, "RPBE": -0.59, "ωB97M-V": -2.29}, "agreement": "The slab's 4 methods with dispersion agree on the sign, and span 0.62 eV, or 28% of r²SCAN+rVV10's value. RPBE, without dispersion, has the same sign as r²SCAN+rVV10.", "zero_point_term_to_add_eV": {"r²SCAN+rVV10": 0.07}}, {"quantity": "reaction energy to the lowest product found", "definition": "The energy of the same bond's splitting, to the lowest product of a separate search over sites and conformers, which a learned potential proposed and DFT relaxed. No path to that product was calculated. This case's series take this value. In it C94 is bonded to O82, F96, F95 and F97; I98 is bonded to Hf55 and Hf74. The lowest product also has O51–Hf84 and O72–Hf79 formed, and Hf55–O66 and Hf79–O81 parted, which its energy includes.", "eV": {"r²SCAN+rVV10": -3.22, "HSE06-D3(BJ)": -3.42, "rev-vdW-DF2": -2.75, "RPBE": -1.99, "ωB97M-V": -3.33}, "agreement": "The slab's 4 methods with dispersion agree on the sign, and span 0.67 eV, or 21% of r²SCAN+rVV10's value. RPBE, without dispersion, has the same sign as r²SCAN+rVV10."}], "rate_constants": {"about": "log₁₀ of rates in s⁻¹ over one saddle at one site, by harmonic transition-state theory. Each takes its method's energies, and r²SCAN+rVV10's quantum vibrations of the atoms that the zero-point terms cover, with those under 50 cm⁻¹ raised to that. The spread is that of the methods with dispersion. It isn't the whole error, since tunnelling, other paths, anharmonic motion and the other atoms' entropy are left out. None is given where a barrier is too low for the theory, or from a molecule that the method binds by under 3kT. They haven't been checked against measurements, and aren't rates of growth or etching.", "tables": [{"of": "From the gas over the saddle. It's for a free site and an ideal gas at 1 Torr, and holds while adsorbed molecules mostly desorb again. None is given where they would mostly fill the site.", "rates": [{"celsius": 250, "log10_per_second": {"r²SCAN+rVV10": -7.2, "HSE06-D3(BJ)": -9.2, "rev-vdW-DF2": -8.4, "RPBE": -17.6, "ωB97M-V": -10.9}, "spread_in_decades": 3.7}, {"celsius": 600, "log10_per_second": {"r²SCAN+rVV10": -3.6, "HSE06-D3(BJ)": -4.9, "rev-vdW-DF2": -4.4, "RPBE": -9.9, "ωB97M-V": -5.9}, "spread_in_decades": 2.3}]}, {"of": "From the adsorbed complex over the saddle. The molecule can desorb instead, so this doesn't rank gases by how readily they react.", "rates": [{"celsius": 25, "log10_per_second": {"r²SCAN+rVV10": -17.0, "HSE06-D3(BJ)": -21.4, "rev-vdW-DF2": -16.4, "RPBE": null, "ωB97M-V": -23.1}, "spread_in_decades": 6.7}, {"celsius": 250, "log10_per_second": {"r²SCAN+rVV10": -4.4, "HSE06-D3(BJ)": -6.8, "rev-vdW-DF2": -4.0, "RPBE": null, "ωB97M-V": -7.9}, "spread_in_decades": 3.9}, {"celsius": 600, "log10_per_second": {"r²SCAN+rVV10": 2.4, "HSE06-D3(BJ)": 0.9, "rev-vdW-DF2": 2.6, "RPBE": null, "ωB97M-V": 0.3}, "spread_in_decades": 2.3}]}, {"of": "Backwards from the path's end over the saddle.", "rates": [{"celsius": 25, "log10_per_second": {"r²SCAN+rVV10": -37.3, "HSE06-D3(BJ)": -42.9, "rev-vdW-DF2": -30.9, "RPBE": -27.9, "ωB97M-V": -44.8}, "spread_in_decades": 13.9}, {"celsius": 250, "log10_per_second": {"r²SCAN+rVV10": -15.5, "HSE06-D3(BJ)": -18.7, "rev-vdW-DF2": -11.9, "RPBE": -10.2, "ωB97M-V": -19.8}, "spread_in_decades": 7.9}, {"celsius": 600, "log10_per_second": {"r²SCAN+rVV10": -3.9, "HSE06-D3(BJ)": -5.8, "rev-vdW-DF2": -1.7, "RPBE": -0.7, "ωB97M-V": -6.5}, "spread_in_decades": 4.8}]}]}, "states": {"about": "All of these are r²SCAN+rVV10's, unless a key names another method. An atom's number is its place in the cell, and a bonded neighbour is any atom within about 1.3 times the sum of the covalent radii, which at a saddle can be a mere contact. Energies count from the surface before the step, with any arriving gas far away. An imaginary wavenumber is from DFT's curvature along a direction that the optimiser's model gave, so its size is a lower limit. Stiff vibrations are the harmonic ones above 1300 cm⁻¹, of the atoms around the reacting bonds alone. A slab's gap and edges are those of the whole thin slab at its k-points, surface states and underside included, so they aren't the material's own. Where a molecule has no bound empty level, its LUMO is a state of its box. The dipole is the whole cell's, and is positive where its positive end is on top.", "in_order": [{"state": "the surface before the step", "is": "a minimum", "bonded_neighbours_Å": {"O83": "Hf84 2.01, Hf69 2.13, Hf64 2.43", "Hf84": "O68 2.01, O83 2.01, O54 2.02, O81 2.06, O78 2.22"}, "bader_charges_e": {"O83": -1.32, "Hf84": 2.67}, "gap_eV": {"r²SCAN+rVV10": 4.29, "HSE06-D3(BJ)": 5.35}, "band_edges_from_the_vacuum_eV": {"r²SCAN+rVV10": {"highest_filled": -7.09, "lowest_empty": -2.8}, "HSE06-D3(BJ)": {"highest_filled": -7.79, "lowest_empty": -2.43}}, "dipole_e_Å": -0.37}, {"state": "the arriving gas", "is": "a molecule of CIF₃", "lengths_Å": {"I98–C94": 2.16}, "bonded_neighbours_Å": {"C94": "F97 1.33, F96 1.33, F95 1.33, I98 2.16", "I98": "C94 2.16"}, "bader_charges_e": {"C94": 1.86, "I98": 0.13}, "homo_lumo_gap_eV": {"r²SCAN+rVV10": 4.68, "HSE06-D3(BJ)": 5.56}}, {"state": "the adsorbed complex", "is": "a minimum off the path, the lowest that was found with the gas whole, which may lie at another site", "energy_eV": -0.94, "lengths_Å": {"I98–C94": 2.19, "I98–Hf84": 3.17, "I98–O82": 2.81}, "bonded_neighbours_Å": {"O82": "Hf64 2.02, Hf74 2.03", "Hf84": "O68 2.00, O83 2.06, O81 2.07, O54 2.08, O78 2.21, I98 3.17", "C94": "F95 1.33, F96 1.33, F97 1.34, I98 2.19", "I98": "C94 2.19, Hf84 3.17"}, "bader_charges_e": {"O82": -1.28, "Hf84": 2.66, "C94": 1.82, "I98": 0.2, "sum over the atoms from the gas": 0.02}, "gap_eV": {"r²SCAN+rVV10": 4.12, "HSE06-D3(BJ)": 5.22}, "dipole_e_Å": -0.25}, {"state": "the path's start", "is": "a minimum", "energy_eV": -0.81, "lengths_Å": {"I98–C94": 2.2, "Hf84–I98": 3.1, "O83–C94": 3.37}}, {"state": "the saddle", "is": "a saddle", "energy_eV": 0.8, "lengths_Å": {"I98–C94": 2.97, "Hf84–I98": 2.84, "O83–C94": 2.26}, "imaginary_wavenumber_per_cm": 220, "stiff_vibrations_per_cm": [1328], "bonded_neighbours_Å": {"O83": "Hf69 2.16, Hf84 2.18, Hf64 2.36", "Hf84": "O68 2.01, O81 2.02, O54 2.13, O83 2.18, O78 2.20, I98 2.84", "C94": "F95 1.29, F96 1.30, F97 1.30", "I98": "Hf84 2.84"}, "bader_charges_e": {"O83": -1.25, "Hf84": 2.62, "C94": 2.29, "I98": -0.37, "sum over the atoms from the gas": -0.04}, "gap_eV": {"r²SCAN+rVV10": 1.49, "HSE06-D3(BJ)": 2.18}, "dipole_e_Å": -0.17}, {"state": "the path's end", "is": "a minimum", "energy_eV": -2.23, "lengths_Å": {"I98–C94": 3.57, "Hf84–I98": 2.77, "O83–C94": 1.34}, "bonded_neighbours_Å": {"O83": "C94 1.34, Hf69 2.23, Hf84 2.37", "Hf84": "O81 1.96, O68 2.02, O78 2.16, O54 2.28, O83 2.37, I98 2.77", "C94": "F95 1.32, F97 1.34, F96 1.38, O83 1.34", "I98": "Hf84 2.77"}, "bader_charges_e": {"O83": -1.32, "Hf84": 2.58, "C94": 2.52, "I98": -0.55, "sum over the atoms from the gas": -0.05}, "gap_eV": {"r²SCAN+rVV10": 3.49, "HSE06-D3(BJ)": 4.29}, "dipole_e_Å": -0.72, "other_bonds_since_the_reactants": "Hf69–F96 formed, and Hf64–O83 parted"}]}, "structures": {"about": "Positions in Å of the reacting groups and the atoms that hold them, with the vacuum along +z. The minima and saddles are r²SCAN+rVV10's. The slab is periodic in its plane, so two bonded atoms may be printed a cell apart.", "the path's start": "O54 0.49 6.82 13.92; Hf64 2.32 10.18 14.91; O68 3.06 8.13 14.27; Hf69 -0.80 8.57 14.81; O78 0.88 4.97 15.84; O81 3.37 5.26 15.41; O83 0.99 8.50 15.91; Hf84 2.00 6.81 15.33; C94 1.85 8.18 19.15; F95 1.68 9.45 18.85; F96 0.74 7.51 18.89; F97 2.14 8.06 20.44; I98 3.50 7.29 18.00", "the saddle": "O54 0.48 6.86 13.97; Hf64 2.33 10.17 14.87; O68 3.03 8.13 14.27; Hf69 -0.84 8.56 14.78; O78 0.91 4.94 15.83; O81 3.40 5.25 15.32; O83 0.97 8.57 15.96; Hf84 2.06 6.76 15.39; C94 0.81 9.27 18.11; F95 0.40 10.35 17.54; F96 -0.13 8.41 18.33; F97 1.49 9.58 19.17; I98 2.95 7.21 18.05", "the path's end": "O54 0.46 6.88 14.00; Hf64 2.42 10.26 14.76; O68 2.93 8.18 14.31; Hf69 -0.93 8.53 14.73; O78 0.98 4.94 15.83; O81 3.46 5.24 15.07; O83 0.72 8.36 16.22; Hf84 2.20 6.68 15.45; C94 0.23 8.44 17.47; F95 0.84 9.35 18.21; F96 -1.10 8.80 17.41; F97 0.26 7.26 18.11; I98 3.54 7.13 17.83"}, "run_times": ["search for the step's paths with the learned potential PET-MAD and D3(BJ) (98 atoms): 1,815 s on 16 vCPUs (AMD EPYC).", "starts for a second search with the learned potential PET-MAD and D3(BJ) (98 atoms): 542 s on 8 vCPUs (AMD EPYC).", "searches for saddles and their ends with a learned potential, and not DFT (98 atoms): 82 s on one shared H100.", "r²SCAN+rVV10 relaxation, with the learned potential PET-MAD choosing the steps, 11 runs (93 to 98 atoms): 53 to 281 s each on 16 vCPUs (AMD EPYC 9755, Intel Xeon, Intel Xeon 6975P-C, Intel Xeon Platinum 8488C).", "r²SCAN+rVV10 single point, with a search for lower electronic states, 14 runs (93 to 98 atoms): 117 to 419 s each on 16 vCPUs (AMD EPYC, AMD EPYC 9755, Intel Xeon, Intel Xeon 6975P-C, Intel Xeon Platinum 8488C).", "r²SCAN+rVV10 relaxation of a molecule in the DFT code, with the learned potential PET-MAD choosing the steps (5 atoms): 33 s on 8 vCPUs (Intel Xeon).", "r²SCAN+rVV10 single point of a molecule in the DFT code, with a search for lower electronic states (5 atoms): 36 s on 8 vCPUs (Intel Xeon).", "r²SCAN+rVV10 search for saddles and their ends in the DFT code, with the learned potential PET-MAD choosing the steps (98 atoms): 4,186 s on 16 vCPUs (Intel Xeon Platinum 8488C).", "rev-vdW-DF2 single point, with a search for lower electronic states, 2 runs (93 to 98 atoms): 116 to 146 s each on 16 vCPUs (AMD EPYC 9755, Intel Xeon).", "RPBE single point, with a search for lower electronic states, 2 runs (93 to 98 atoms): 48 to 80 s each on 16 vCPUs (AMD EPYC, AMD EPYC 9755).", "HSE06-D3(BJ) single point, with a search for lower electronic states (98 atoms): 20 s on one H100.", "ωB97M-V single point, with a search for lower electronic states (98 atoms): 41 s on one H100.", "rev-vdW-DF2 single point of a molecule in the DFT code, with a search for lower electronic states (5 atoms): 27 s on 8 vCPUs (AMD EPYC).", "RPBE single point of a molecule in the DFT code, with a search for lower electronic states (5 atoms): 19 s on 8 vCPUs (AMD EPYC).", "HSE06-D3(BJ) single point of a molecule in the DFT code, with a search for lower electronic states (5 atoms): 36 s on 8 vCPUs (AMD EPYC).", "ωB97M-V single point of a molecule in the DFT code, with a search for lower electronic states (5 atoms): 77 s on 8 vCPUs (AMD EPYC).", "HSE06-D3(BJ) single point, with a search for lower electronic states (93 atoms): 1,433 s on 16 vCPUs (Intel Xeon).", "ωB97M-V single point, with a search for lower electronic states (93 atoms): 1,621 s on 16 vCPUs (AMD EPYC).", "rev-vdW-DF2 single points on 3 structures in the DFT code, with a search for lower electronic states (98 atoms): 649 s on 16 vCPUs (Intel Xeon).", "RPBE single points on 3 structures in the DFT code, with a search for lower electronic states (98 atoms): 367 s on 16 vCPUs (AMD EPYC).", "HSE06-D3(BJ) single points on 3 structures in the DFT code, with a search for lower electronic states (98 atoms): 2,932 s on 16 vCPUs (Intel Xeon).", "ωB97M-V single points on 3 structures in the DFT code, with a search for lower electronic states (98 atoms): 7,060 s on 16 vCPUs (Intel Xeon).", "r²SCAN+rVV10 force constants by finite differences in the DFT code, 4 runs (93 to 98 atoms): 725 to 2,259 s each on 16 vCPUs (AMD EPYC, AMD EPYC 9755, Intel Xeon).", "r²SCAN+rVV10 force constants by finite differences in the DFT code (5 atoms): 164 s on 8 vCPUs (AMD EPYC)."]}